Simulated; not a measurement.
{"formula": "Sr2GdCu2GaO7", "space_group": "Ima2", "property": "piezoelectric response", "method": {"name": "r²SCAN, from the Berry phases and stresses of strained cells, the Born charges and the vibrations at Γ, at 0 K, with those charges from Berry phases, and with the electronic permittivity in HSE06, in its magnetic order and averaged over that order's domains", "program": "dft", "known_error": "In our tests of r²SCAN on three crystals like wurtzite, d₃₃ was 2 to 20% from the measured one, and a soft crystal's coefficients, or those whose electrons' and atoms' parts largely cancel, can be much further off; none of those tests was on a magnet."}, "notes": ["Perturbation theory here doesn't take r²SCAN with spin, so the electronic permittivity, on which k² and g rest in part, is HSE06's. In our tests HSE06's electronic permittivity was 5% below the measured one in MnO, and 7 to 25% below PBEsol+U's in four oxides.", "The coefficients are the independent ones of one structural domain, in Voigt's notation, with x along a and y in the plane of a and b. e is for a held strain, and d for a free crystal. Both change sign in the inverted crystal.", "The remaining notes are on the crystal's structure and ground state.", "r²SCAN can choose the wrong magnetic order, or give one to a crystal that really has none."], "caution": "The crystal's structure or ground state is in some doubt; see the notes after the results.", "values": {"largest_longitudinal_e_C_per_m2": 0.64, "largest_longitudinal_d_pC_per_N": 3.3, "largest_shear_d_pC_per_N": 5.5, "size_of_hydrostatic_d_pC_per_N": 0.4, "largest_longitudinal_g_mV_m_per_N": 22.5, "largest_thickness_coupling_k2_percent": 1.1, "largest_shear_thickness_coupling_k2_percent": 1.4, "largest_clamped_film_e31f_C_per_m2": 0.46, "largest_harvesting_figure_GPa": 1.5, "e_C_per_m2": {"e15": -0.2, "e24": -0.04, "e31": -0.29, "e32": 0.04, "e33": 0.64}, "d_pC_per_N": {"d15": -3.8, "d24": -0.5, "d31": -2.7, "d32": -0.1, "d33": 3.3}, "elastic_constants_GPa": {"C11": 187, "C12": 78.1, "C13": 72.0, "C22": 233, "C23": 87.3, "C33": 258, "C44": 68.4, "C55": 51.0, "C66": 54.8}}, "structure": {"cell": {"a": 22.939, "b": 5.489, "c": 5.39}, "sites": [["Sr", "8c", 0.1514, 0.0159, 0], ["Gd", "4a", 0, 0, -0.0029], ["Cu", "8c", 0.0727, 0.5008, -0.0031], ["Ga", "4b", 0.25, 0.57, 0.0386], ["O", "4b", 0.25, 0.6194, 0.3872], ["O", "8c", 0.0635, 0.2477, 0.7489], ["O", "8c", 0.066, 0.7511, 0.2455], ["O", "8c", 0.1764, 0.0432, 0.4747]], "relaxed_in": "r²SCAN", "starting_structure": "a calculated one from the Open Quantum Materials Database"}, "ground_state": {"method": "r²SCAN", "program": "dft", "energy_above_hull_meV_per_atom": 0, "magnetic_order": "antiferromagnetic", "kind_of_order_is_decided_in_this_method": false}, "notes_on_the_results": {"notes": ["The longitudinal e is largest in size along c, at +0.64 C/m². Of that, −0.18 comes from the electrons with the atoms held, and +0.82 from the atoms' shifts.", "A plate's most nearly longitudinal thickness vibration has a coupling k² of up to 1.1%, with the plate's normal along c. Along it, the static permittivity with the cell held is 16.2, and the stiffness against stretching is 258 GPa. A shear thickness vibration's k² is up to 1.4%, with the normal along (x, y, z) = (0.58, 0.00, 0.82). Its motion is along (x, y, z) = (0.90, 0.00, −0.43), with an e of 0.36 C/m² in size and a stiffness at zero field of 68.4 GPa. The static permittivity along that normal is 14.8.", "In a film that its substrate holds in the plane, the transverse coefficient e₃₁,f, which is the charge on its faces for a stretch in the plane, is up to 0.46 C/m² in size, with the film's normal along c. With that normal, e₃₁,f is −0.46 C/m² for a stretch along (x, y, z) = (1.00, 0.00, 0.00), against −0.17 for one across that. Of the −0.46, +0.15 comes from the electrons with the atoms held, and −0.61 from the atoms' shifts. The harvesting figure e₃₁,f²/ε is up to 1.5 GPa, with the normal along (x, y, z) = (0.91, 0.00, 0.41), where e₃₁,f is 0.41 C/m² in size and the film's relative permittivity is 12.7.", "In size, the largest longitudinal d is 3.3 pC/N, along c. The largest voltage coefficient g of a plate with electrodes on its faces, which is d over the free crystal's permittivity, both along its normal, is 22.5 mV m/N, along c. The largest shear coefficient of any cut is 5.5 pC/N in size, with the field along (x, y, z) = (0.52, 0.00, 0.85), and the shear in a plane that contains the field. The hydrostatic coefficient, which is the polarisation that an equal pressure on all sides gives, is 0.4 pC/N in size. For a field along the polar axis, in whichever sense gives the larger result, the least of the three principal strain coefficients is −2.7 pC/N.", "For comparison, the crystal was relaxed again and calculated wholly in PBEsol, with a U of 7 eV on Cu. Its volume there is 0.8% smaller. Its gap on the k-mesh is then 0.85 eV. That gives a largest longitudinal e of 0.86 C/m² and d of 4.5 pC/N. That relaxation, and any run in PBEsol with phonons or Berry phases, count in this record's times, but not in its values.", "The remaining notes are on the crystal's structure and ground state.", "The magnetic order is undecided, since the lowest states are too close to rank with confidence.", "Without a U, the gap in r²SCAN of a compound with moments on an open d shell can be several times too narrow."]}, "run_times": {"this_property": ["r²SCAN finite-difference Γ-point phonons with their ground state (26 atoms, 64 k-points, spin-polarised): 62 min on 16 vCPUs (Intel Xeon).", "r²SCAN single point with Berry-phase polarisation, 88 runs (26 atoms, spin-polarised): from 2.7 min (6×6×6 k-mesh) to 10 min (7×7×7 k-mesh) on 16 vCPUs (Intel Xeon), summing to 7.6 h.", "HSE06 single point (26 atoms, 25 k-points, spin-polarised): 2.2 min on 16 vCPUs (Intel Xeon).", "HSE06 DFPT permittivity and Born charges with their ground state (26 atoms, 25 k-points, further k-points of its own for the field's response, spin-polarised): 27 min on 32 vCPUs (Intel Xeon).", "PBEsol+U single point, 2 runs (26 atoms, 25 k-points, spin-polarised): 70 to 88 s each on 4 vCPUs (Intel Xeon).", "PBEsol+U single point, 2 runs (26 atoms, spin-polarised): 2.0 min (147 k-points) and 2.2 min (192 k-points) on 16 vCPUs (Intel Xeon).", "PBEsol+U search for the lowest filling of the orbitals (26 atoms, 9 k-points, spin-polarised, light settings): 45 s on 4 vCPUs (Intel Xeon).", "PBEsol+U relaxation, 2 runs (26 atoms, spin-polarised): 39 s (25 k-points, 8 steps) and 43 s (64 k-points, 2 steps) on 16 vCPUs (Intel Xeon).", "PBEsol+U single point with band energies, 3 runs (26 atoms, 147 k-points, spin-polarised): from 1.9 min (bands at 75 k-points) to 4.3 min (bands at 246 k-points) on 16 vCPUs (Intel Xeon), summing to 8.8 min.", "PBEsol+U DFPT Γ-point phonons, permittivity and Born charges with their ground state (26 atoms, 64 k-points, further k-points of its own for the field's response, spin-polarised): 41 min on 16 vCPUs (Intel Xeon).", "PBEsol+U single point with Berry-phase polarisation, 9 runs (26 atoms, 6×6×6 k-mesh, spin-polarised): 1.7 to 4.2 min each on 16 vCPUs, summing to 28 min.", "Together these used 175 vCPU-hours."]}}